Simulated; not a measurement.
{"formula": "Ca2Rh3Ge", "space_group": "R-3m", "property": "orbital make-up of the electronic states", "method": {"name": "r²SCAN, with Löwdin's projections of the states", "program": "our DFT code", "known_error": "In our tests on 61 crystals, our DFT code and VASP agreed within 0.05 eV on a centre and 1 point on a share nine times in ten, but another choice of orbitals often changes a share by 10 to 60% of itself, and typically moves a centre by 0.1 eV, or by 0.3 for an early metal's d and 0.7 for a metal's p."}, "notes": ["Our DFT code projects the states on free atoms' orbitals, made orthogonal by Löwdin's method, and our own script averages over energy, so counts and shares are approximate.", "A shell's centre is the mean energy of the middle 80% of its filled states, over all its element's atoms, and its marks are the means around their 10% and 90% points. Its count includes its share of the bonds, so a formally empty shell has one too.", "Energies are from the Fermi level, and states are counted down to −12 eV, or −17 for Ge 4s and Ge 4p. A shell may have gaps between its marks, so its centre is a mean and needn't be a level. Weight in a distant band can pull a mark far out, and the centre too.", "Densities of states are of both spins, and are converged to about 5%, except beside narrow peaks and in dips. Those at the Fermi level are averaged over about 0.1 eV, so beside a steep edge they take in its tail.", "The rest of the states lies in shells that aren't named, such as most elements' outer s, or in no orbital, as between the atoms. Most metals' empty p shells aren't projected on, so their neighbours' counts and shares take in part of that weight.", "The empty d shell of Ca is projected on for the shares, and not for the counts.", "The d shell of Ca is wide enough to take in part of the neighbours' states, so its weight at the Fermi level can be too high."], "values": {"filled_shells": {"Rh 4d": {"electrons_per_atom": 8.6, "centre_eV": -2.16, "lower_mark_eV": -3.9, "upper_mark_eV": -0.7}, "Ge 4s": {"electrons_per_atom": 1.5, "centre_eV": -9.32, "lower_mark_eV": -9.9, "upper_mark_eV": -5.1}, "Ge 4p": {"electrons_per_atom": 3.1, "centre_eV": -3.51, "lower_mark_eV": -5.0, "upper_mark_eV": -1.1}}, "states_at_the_fermi_level_per_eV_per_atom": 0.48, "mean_states_per_eV_per_atom_in_ranges_from_the_fermi_level": {"−1.5 to 0 eV": 1.06, "−0.3 to 0 eV": 0.51, "0 to 0.3 eV": 0.45, "0 to 1.5 eV": 0.42}, "shares_at_the_fermi_level_percent": {"Rh 4d": 61, "Ge 4p": 14, "Ca 3d": 10, "Ge 4s": 1, "the rest": 14}, "states_at_the_fermi_level_per_eV_per_atom_of_its_element": {"Ca 3d": 0.14, "Rh 4d": 0.59, "Ge 4s": 0.036, "Ge 4p": 0.41}}, "structure": {"cell": {"a": 5.529, "c": 11.951}, "sites": [["Ca", "6c", 0, 0, 0.3725], ["Rh", "9d", 0.5, 0, 0.5], ["Ge", "3a", 0, 0, 0]], "relaxed_in": "r²SCAN", "starting_structure": "a calculated one from the Open Quantum Materials Database"}, "ground_state": {"method": "r²SCAN", "program": "our DFT code", "energy_above_hull_meV_per_atom": 0, "magnetic_order": "none"}, "notes_on_the_results": {"notes": ["Within 1.5 eV of the Fermi level the density of states, per eV and atom and averaged over about 0.1 eV, is highest (1.61) at −0.80 eV. Within 1.5 eV of the Fermi level it is lowest (0.30) at +1.00 eV."]}, "run_times": {"this_property": ["Our DFT code, r²SCAN single point with density of states, 2 runs (6 atoms, 8×8×8 k-mesh, 15×15×15 k-mesh for the density of states): 12 s each on 16 vCPUs (AMD EPYC).", "Of these, the runs added for the analysis of the shells (methods run: r²SCAN) used 3.2 vCPU-minutes.", "Of these, the runs added for the analysis of the Fermi level (methods run: r²SCAN) used 3.2 vCPU-minutes.", "A calculation may also rest on runs that weren't added for it."]}}